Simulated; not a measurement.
{"formula": "K2CoF4", "space_group": "C2/m", "property": "lattice thermal conductivity", "of": {"temperature_K": 600}, "method": {"name": "the phonons' Boltzmann equation with three-phonon, four-phonon and isotope scattering but none by spins, and wave-like tunnelling between branches, on forces from r²SCAN+U", "program": "The DFT code, phono3py 4.13 and FourPhonon 1.3, with our own scripts for the force constants", "known_error": "In our tests near 300 K, some in PBEsol, crystals that were too anharmonic for this method or had imaginary modes came out at 0.3 to 4 times the measured value."}, "notes": ["The crystal is taken as perfectly ordered, and any mixing of its elements on one kind of site, as in a solid solution, would usually lower the conductivity, and greatly if their masses differ widely.", "The forces are those of the antiferromagnetic state that was calculated, at 0 K. Heat that the spins carry is left out, and so is their scattering of phonons. That scattering would lower the lattice's part, above all where the spins are disordered. In our test at 300 K, MnF₂, MnO and MnTe, and NiO and Fe₂O₃ with a U, came out at 0.7 to 1.4 times their measured conductivities, but Cr₂O₃ at 3.4 times.", "An element's sites are numbered in the order in which the structure lists them.", "Wavevectors q are in the reciprocal axes of the conventional cell.", "The remaining notes are on the crystal's structure and ground state.", "In our tests on five chlorides and bromides, the gap in r²SCAN with a U was up to 1.5 eV too narrow. We have tested no fluoride, whose gap may be several eV too narrow.", "r²SCAN+U can choose the wrong magnetic order, or give one to a crystal that really has none.", "With a U, an order of the d orbitals can distort a crystal far more than it really does."], "caution": "Some of these results are doubtful; see the notes after them.", "values": {"conductivity_W_per_m_K": null}, "structure": {"cell": {"a": 5.738, "b": 5.749, "c": 7.132, "beta": 113.69}, "sites": [["K", "4i", 0.3528, 0, 0.7103], ["Co", "2a", 0, 0, 0], ["F", "4e", 0.25, 0.25, 0], ["F", "4i", 0.1527, 0, 0.3111]], "relaxed_in": "r²SCAN+U (U = 2.3 eV on Co)", "starting_structure": "a calculated one from the Materials Project"}, "ground_state": {"method": "r²SCAN+U", "program": "dft", "energy_above_hull_meV_per_atom": 0, "magnetic_order": "antiferromagnetic"}, "notes_on_the_results": {"notes": ["The conductivity isn't settled, since in displacements as large as thermal motion's at 600 K the cubic forces are 38.1% of the harmonic ones, and we trust force constants of the lattice at rest only up to 30%. The fitted force constants give no imaginary phonon.", "Its phonons' widths are on average 19.4% of their frequencies, counting none as over 100%, where we trust this perturbation theory only up to 8%. Without four-phonon scattering, whose calculated rates are unsure once they are so high, the mean width would be 9.0%. The solution itself came to 1.08 W/(m K), as a mean over directions. That and the figures below may be far off, and count as no values. In our tests, crystals that were too anharmonic mostly came out at 0.4 to 0.9 times their measured conductivities, but CuI at 4 times. The force constants were fitted to the forces in 100 randomly displaced supercells, without the long-range forces of Born charges, which couldn't be calculated.", "By direction, the solution came to 1.17 W/(m K) along a, 1.19 along b and 0.93 along c, and its principal values are 0.87, 1.17 and 1.19. The lowest lies 4° from the normal to a and b.", "The heat capacity is 2.62 MJ/(m³ K). In displacements as large as classical thermal motion's, the cubic forces are 38% of the harmonic ones. The strongest bonds set that figure, which says little of a loosely held atom. Over all the modes, most of which carry little heat, the phonons' widths are on average 19.4% of their frequencies, and would be 9.0% without four-phonon scattering. Four-phonon collisions make 30% of the scattering of those that carry the heat.", "Half of the heat is carried by phonons below 68 cm⁻¹, and nine tenths below 351, in a spectrum that reaches 527. Half is carried by free paths of over 2.1 nm, in modes that hold 1.9% of the heat capacity. Half is carried by phonons that are faster than 2.6 km/s, and half by those that live longer than 0.75 ps. These medians follow whichever modes still carry the heat, so more scattering can raise them.", "By frequency, in steps of 50 cm⁻¹ from zero, the shares of the heat are 35, 28, 6, 5, 7, 6, 2, 3 and 4%, with 3% above 450. By branch, counted from the lowest at each wavevector, the first 6 carry 20, 26, 17, 1, 2 and 1%, and the other 15 together 33%.", "These are the 8 modes with the largest shares of the heat on this mesh of 2,178 wavevectors, each with its number of equivalent wavevectors, its frequency, speed and lifetime, and their joint share: branch 2 at q = (0, 0, 1/9), ×2, 12 cm⁻¹, 2.2 km/s, 33 ps, 1.5%; branch 1 at q = (0, 0, 1/9), ×2, 9 cm⁻¹, 1.8 km/s, 44 ps, 1.3%; branch 2 at q = (0, 1/11, 0), ×2, 16 cm⁻¹, 3.1 km/s, 14 ps, 1.2%; branch 2 at q = (1/11, 0, −1/9), ×2, 19 cm⁻¹, 3.2 km/s, 12 ps, 1.2%; branch 2 at q = (1/11, 0, 0), ×2, 19 cm⁻¹, 3.3 km/s, 11 ps, 1.1%; branch 3 at q = (0, 1/11, 1/9), ×4, 37 cm⁻¹, 4.6 km/s, 3.1 ps, 1.1%; branch 1 at q = (0, 1/11, 0), ×2, 12 cm⁻¹, 2.3 km/s, 21 ps, 1.0%; branch 3 at q = (0, 0, 1/9), ×2, 29 cm⁻¹, 5.0 km/s, 4.2 ps, 1.0%. The modes nearest Γ also stand for the longer waves that the mesh misses, so their shares, and those of the lowest frequencies, depend on the mesh. The four-phonon rates are sampled at random, so the lifetime and share of a mode that is scattered mostly that way can be far off.", "It would be 37% higher without four-phonon scattering, the same with one isotope of each element, and the same by relaxation times, which treat every collision as resisting the flow. Tunnelling between modes gives 37% of it, or 0.40 W/(m K), which is left out of the shares of the heat above. Our own correction for the longest sound waves, which phono3py's mesh samples poorly, gives 5% of the conductivity. In grains of 100 nm, whose walls scatter every phonon, it is 1.03 W/(m K), or 95% as much. That includes 0.40 W/(m K) of tunnelling, which was calculated again with the walls' scattering added to the modes' widths. Of the heat in those grains, tunnelling aside, half is carried below 74 cm⁻¹ and nine tenths below 367, and the lowest three branches carry 60%. With tunnelling, the conductivity within such a grain is 1.12 W/(m K) along a, 1.15 along b and 0.87 along c. Tunnelling isn't calculated again for the mean values without four-phonon scattering and with one isotope of each element, but is held at 0.40 W/(m K).", "By the fitted force constants, the lowest optical mode at Γ is 105 cm⁻¹, moving the atoms mostly along b, with 99% of its kinetic energy on K; and the lowest mode of the waves that double the cell, at q = (0, 0, 1/2), is 42 cm⁻¹, moving the atoms mostly along b, with 39% of its kinetic energy on F (22% on F1 and 18% on F2), 34% on Co and 27% on K. A mode can be low because its atoms are heavy, so these shares needn't show which atom is held most loosely.", "At 600 K its phonons are strongly damped. Heat then also shifts their frequencies, which is left out, and can change the value by a third or more.", "A separate calculation of its harmonic spectrum, by frozen waves, found no imaginary mode at its own wavevectors.", "The remaining notes are on the crystal's structure and ground state.", "The crystal's structure is within 0.1 Å of space group I4/mmm.", "The crystal's relaxation began in space group I4/mmm with 7 atoms in the primitive cell, and didn't keep that symmetry."]}, "run_times": {"this_property": ["Drawing of randomly displaced supercells: 2 s on 4 vCPUs (AMD EPYC).", "r²SCAN+U single point, 104 runs (spin-polarised): from 21 s (70 atoms, 2 k-points) to 4.4 min (70 atoms, 6 k-points) on 16 vCPUs (AMD EPYC), summing to 88 min.", "PBEsol+U single point, 6 runs (14 atoms, spin-polarised): from 9 s (36 k-points, light settings) to 21 s (48 k-points) on 4 vCPUs (AMD EPYC), summing to 87 s.", "PBEsol+U search for the lowest filling of the orbitals, 3 runs (14 atoms, 15 k-points, spin-polarised, light settings): 9 to 60 s each on 4 vCPUs (AMD EPYC), summing to 2.0 min.", "PBEsol+U relaxation, 3 runs (14 atoms, spin-polarised): from 9 s (48 k-points, 2 steps) to 19 s (192 k-points, 2 steps) on 16 vCPUs (AMD EPYC), summing to 45 s.", "PBEsol+U single point with band energies, 2 runs (14 atoms, 192 k-points, spin-polarised): 26 s (bands at 133 k-points) and 26 s (bands at 51 k-points) on 16 vCPUs (AMD EPYC).", "PBEsol+U DFPT permittivity and Born charges with their ground state (14 atoms, 48 k-points, spin-polarised): 92 s on 16 vCPUs (AMD EPYC).", "phono3py and FourPhonon, phonon Boltzmann transport with three-phonon scattering and randomly sampled four-phonon processes, after a fit of force constants to given forces (7 atoms, 2,178 three-phonon q-points): 7.2 min on 16 vCPUs (Intel Xeon).", "Together these used 27 vCPU-hours."]}}